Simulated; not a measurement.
{"formula": "HgVO3", "space_group": "P-1", "property": "band gap under pressure", "method": {"name": "r²SCAN+rVV10, from cells of slightly less and more volume with the shape and atoms relaxed, at 0 K", "program": "dft", "known_error": "In our tests of r²SCAN on nine mostly stiff crystals without moments, the gap's dE/d ln V was on average 1.0 eV from the measured one and its dE/dP 7 meV per GPa, though a soft crystal's error per GPa can be many times that."}, "notes": ["Its molecules, chains or layers are only weakly bound to one another, so the modulus, and any slope per GPa, is rough.", "The slopes leave out spin–orbit coupling, which can change them.", "The remaining notes are on the crystal's structure and ground state.", "In our tests on thirteen oxides of pentavalent V, the gap in r²SCAN was from 13% narrower than the measured one to 30% wider, and more often wider."], "caution": "The crystal's structure or ground state is in some doubt; see the notes after the results.", "structure": {"cell": {"a": 3.565, "b": 4.663, "c": 8.658, "alpha": 92.25, "beta": 102.72, "gamma": 89.64}, "sites": [["Hg", "2i", 0.1402, 0.1843, 0.423], ["V", "2i", 0.327, 0.6233, 0.1355], ["O", "2i", 0.2003, 0.4814, 0.909], ["O", "2i", 0.3351, 0.9671, 0.1506], ["O", "2i", 0.4146, 0.5169, 0.3284]], "relaxed_in": "r²SCAN+rVV10", "starting_structure": "a calculated one from the Materials Project"}, "values": {"gap_slope_with_pressure_meV_per_GPa": -98.6, "gap_slope_with_log_volume_eV": 3.91, "least_direct_gap_slope_with_log_volume_eV": 3.12, "hydrostatic_bulk_modulus_GPa": 39.6}, "ground_state": {"method": "r²SCAN+rVV10", "program": "dft", "energy_above_hull_meV_per_atom": 0, "band_gap_eV": 2.06, "band_gap_with_spin_orbit_eV": 2.07, "magnetic_order": "none"}, "notes_on_the_results": {"notes": ["With 2% less and more volume (steps of 0.02 in ln V), and the shape and atoms relaxed, the pressure changes by +0.87 and −0.71 GPa, which is a bulk modulus of 39.6 GPa. Each 1% of volume changes a by 0.09%, b by 0.90% and c by −0.06%, and the angles too.", "The r²SCAN+rVV10 gap changes by −79 meV when squeezed and by +77 meV when stretched, so dE/d ln V is 3.91 eV and dE/dP is −98.6 meV per GPa.", "The least direct gap changes by −66 meV when squeezed and by +59 meV when stretched, so its dE/d ln V is 3.12 eV and its dE/dP is −78.7 meV per GPa.", "The remaining notes are on the crystal's structure and ground state.", "Learned potentials relaxed some other structures of this formula and put them higher, and DFT didn't calculate them, so one may still be lower."]}, "run_times": {"this_property": ["r²SCAN+rVV10 relaxation in a fixed cell, 9 runs (10 atoms, 288 k-points): from 15 s (1 step) to 35 s (6 steps) on 16 vCPUs (AMD EPYC), summing to 3.8 min.", "r²SCAN+rVV10 single point with band energies, 3 runs (10 atoms, 80 k-points): from 6 s (bands at 108 k-points) to 9 s (bands at 114 k-points) on 16 vCPUs (AMD EPYC), summing to 21 s.", "Together these used 66 vCPU-minutes."]}}